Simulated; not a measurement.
{"series": "Permittivity and gap: rutile TiO₂ with 1 Al for Ti in 8 formula units, made neutral, in the lowest arrangement found, as a (101) film clamped to the lattice of SnO₂", "what_changes": "what makes it neutral", "about": "These values are gathered from the members' own records, and the series may have further members that aren't given here. A pair of members is compared in the methods that have both. The methods disagree on it if two put it in opposite orders, each by more than any stated margin, and it's otherwise too close to tell if one is within that margin. Signs are counted likewise. A percentage is null where the mean size is within the margin. Agreement between methods doesn't show that they're right.", "quantities": [{"quantity": "1000 over the static permittivity normal to the film", "methods_and_checks": ["DFT in VASP at 0 K, in small ordered cells, from structures that the learned potential PET-MAD proposed. Each functional has its own relaxations. A ferroelectric cell's permittivity is that of one frozen domain. So a dopant or strain that makes it more polar can lower it here, and yet raise it at room temperature, by bringing the Curie point nearer. No such permittivity has a check against measurements. Of the checks against measurements that bear on such cells, r²SCAN+rVV10 passed 1 and missed 4, as the members' records say. It missed the check of changes with doping and alloying. A doped cell is one arrangement in one shape of cell, either of which can decide the sign of a change. Undoped rutile TiO₂ is much too soft here. Its permittivity in r²SCAN+rVV10 is about 270 along a and 440 along c, against a measured 90 and 167 at room temperature, and 115 and 251 at 4 K (Samara and Peercy). So it probably turns polar too readily with strain or dopants. In PBEsol even the stress-free crystal distorts, by its vibration at (½, ½, ¼), which the real one doesn't."], "members": [{"member": "1 F for O", "note": "By formal charges, its ions' shifts give a polarisation in µC/cm² of 22.6 in r²SCAN+rVV10, 25.1 in PBEsol and 23.8 in the LDA. Its own record lists a doubt.", "r²SCAN+rVV10": 10.9, "PBEsol": 11.3, "LDA": 11.1}, {"member": "1 Ta for Ti", "note": "As the cell repeats, its added Al and Ta atoms form endless rows of sites under 4.7 Å apart. By formal charges, its ions' shifts give a polarisation in µC/cm² of 5.4 in r²SCAN+rVV10, 6.3 in PBEsol and 5 in the LDA. Its own record lists a doubt.", "r²SCAN+rVV10": 10.3, "PBEsol": 11.8, "LDA": 11.3}, {"member": "1 interstitial H", "note": "By formal charges, its ions' shifts give a polarisation in µC/cm² of 21.8 in r²SCAN+rVV10, 24.2 in PBEsol and 21.5 in the LDA. Since the film keeps the shear of its dopants' order, lengths in its plane differ by up to 1.4% in r²SCAN+rVV10 from those of an unsheared film on that electrode, whose permittivity could differ by tens of percent. Its own record lists a doubt.", "r²SCAN+rVV10": 13.9, "PBEsol": 15.2, "LDA": 14.0}], "agreement": {"margin": 0.4, "all methods": {"on_each_member's_sign": {"agree": 3, "disagree": 0}, "on_each_pair's_order": {"agree": 2, "disagree": 1}}, "PBEsol against r²SCAN+rVV10": {"on_each_member's_sign": {"agree": 3, "disagree": 0}, "on_each_pair's_order": {"agree": 2, "disagree": 1}, "mean_difference": 1.07, "mean_absolute_difference_as_percent_of_the_mean_size": 9.1, "mean_absolute_difference_in_changes_between_members_as_percent_of_their_mean_size": 30.6}, "LDA against r²SCAN+rVV10": {"on_each_member's_sign": {"agree": 3, "disagree": 0}, "on_each_pair's_order": {"agree": 2, "disagree": 0, "too_close_to_tell": 1}, "mean_difference": 0.433, "mean_absolute_difference_as_percent_of_the_mean_size": 3.7, "mean_absolute_difference_in_changes_between_members_as_percent_of_their_mean_size": 25.0}}}, {"quantity": "1000 over the mean static permittivity", "methods_and_checks": ["DFT in VASP at 0 K, in small ordered cells, from structures that the learned potential PET-MAD proposed. Each functional has its own relaxations. A ferroelectric cell's permittivity is that of one frozen domain. So a dopant or strain that makes it more polar can lower it here, and yet raise it at room temperature, by bringing the Curie point nearer. No such permittivity has a check against measurements. Of the checks against measurements that bear on such cells, r²SCAN+rVV10 passed 1 and missed 4, as the members' records say. It missed the check of changes with doping and alloying. A doped cell is one arrangement in one shape of cell, either of which can decide the sign of a change. Undoped rutile TiO₂ is much too soft here. Its permittivity in r²SCAN+rVV10 is about 270 along a and 440 along c, against a measured 90 and 167 at room temperature, and 115 and 251 at 4 K (Samara and Peercy). So it probably turns polar too readily with strain or dopants. In PBEsol even the stress-free crystal distorts, by its vibration at (½, ½, ¼), which the real one doesn't."], "members": [{"member": "1 F for O", "note": "By formal charges, its ions' shifts give a polarisation in µC/cm² of 22.6 in r²SCAN+rVV10, 25.1 in PBEsol and 23.8 in the LDA. Its own record lists a doubt.", "r²SCAN+rVV10": 12.9, "PBEsol": 14.6, "LDA": 13.9}, {"member": "1 Ta for Ti", "note": "As the cell repeats, its added Al and Ta atoms form endless rows of sites under 4.7 Å apart. By formal charges, its ions' shifts give a polarisation in µC/cm² of 5.4 in r²SCAN+rVV10, 6.3 in PBEsol and 5 in the LDA. Its own record lists a doubt.", "r²SCAN+rVV10": 7.6, "PBEsol": 10.7, "LDA": 8.9}, {"member": "1 interstitial H", "note": "By formal charges, its ions' shifts give a polarisation in µC/cm² of 21.8 in r²SCAN+rVV10, 24.2 in PBEsol and 21.5 in the LDA. Since the film keeps the shear of its dopants' order, lengths in its plane differ by up to 1.4% in r²SCAN+rVV10 from those of an unsheared film on that electrode, whose permittivity could differ by tens of percent. Its own record lists a doubt.", "r²SCAN+rVV10": 12.2, "PBEsol": 11.1, "LDA": 12.4}], "agreement": {"margin": 0.4, "all methods": {"on_each_member's_sign": {"agree": 3, "disagree": 0}, "on_each_pair's_order": {"agree": 2, "disagree": 0, "too_close_to_tell": 1}}, "PBEsol against r²SCAN+rVV10": {"on_each_member's_sign": {"agree": 3, "disagree": 0}, "on_each_pair's_order": {"agree": 2, "disagree": 0, "too_close_to_tell": 1}, "mean_difference": 1.23, "mean_absolute_difference_as_percent_of_the_mean_size": 18.0, "mean_absolute_difference_in_changes_between_members_as_percent_of_their_mean_size": 79.2}, "LDA against r²SCAN+rVV10": {"on_each_member's_sign": {"agree": 3, "disagree": 0}, "on_each_pair's_order": {"agree": 3, "disagree": 0}, "mean_difference": 0.833, "mean_absolute_difference_as_percent_of_the_mean_size": 7.6, "mean_absolute_difference_in_changes_between_members_as_percent_of_their_mean_size": 20.8}}}, {"quantity": "the permittivity between fields of ±1 MV/cm normal to the film", "methods_and_checks": ["DFT in VASP at 0 K, in small ordered cells, from structures that the learned potential PET-MAD proposed. Each functional has its own relaxations. Of the checks against measurements that bear on such cells, r²SCAN+rVV10 passed none and missed 1, as the members' records say. A doped cell is one arrangement in one shape of cell, either of which can decide the sign of a change."], "members": [{"member": "1 F for O", "note": "Its own record lists a doubt.", "r²SCAN+rVV10": 94.2, "PBEsol": 89.1, "LDA": 92.6}, {"member": "1 Ta for Ti", "note": "As the cell repeats, its added Al and Ta atoms form endless rows of sites under 4.7 Å apart. Its own record lists a doubt.", "r²SCAN+rVV10": 96.2, "PBEsol": 96.1, "LDA": 86.8}, {"member": "1 interstitial H", "note": "Since the film keeps the shear of its dopants' order, lengths in its plane differ by up to 1.4% in r²SCAN+rVV10 from those of an unsheared film on that electrode, whose permittivity could differ by tens of percent. Its own record lists a doubt.", "r²SCAN+rVV10": 72.0, "PBEsol": 66.1, "LDA": 71.8}], "agreement": {"margin": 2.7, "all methods": {"on_each_member's_sign": {"agree": 3, "disagree": 0}, "on_each_pair's_order": {"agree": 2, "disagree": 1}}, "PBEsol against r²SCAN+rVV10": {"on_each_member's_sign": {"agree": 3, "disagree": 0}, "on_each_pair's_order": {"agree": 2, "disagree": 0, "too_close_to_tell": 1}, "mean_difference": -3.7, "mean_absolute_difference_as_percent_of_the_mean_size": 4.2, "mean_absolute_difference_in_changes_between_members_as_percent_of_their_mean_size": 24.0}, "LDA against r²SCAN+rVV10": {"on_each_member's_sign": {"agree": 3, "disagree": 0}, "on_each_pair's_order": {"agree": 2, "disagree": 0, "too_close_to_tell": 1}, "mean_difference": -3.73, "mean_absolute_difference_as_percent_of_the_mean_size": 4.3, "mean_absolute_difference_in_changes_between_members_as_percent_of_their_mean_size": 38.0}}}, {"quantity": "the gap, in eV", "methods_and_checks": ["DFT in VASP at 0 K, in small ordered cells, from structures that the learned potential PET-MAD proposed. Each functional has its own relaxations, but for the hybrids and any G₀W₀, which are on the r²SCAN+rVV10 structures. Of the checks against measurements that bear on such cells, HSE06 passed 1 and missed none, as the members' records say. A doped cell is one arrangement in one shape of cell, either of which can decide the sign of a change."], "members": [{"member": "1 F for O", "note": "Its own record lists a doubt.", "r²SCAN+rVV10": 2.62, "PBEsol": 2.32, "LDA": 2.25, "HSE06": 3.83, "dielectric-dependent hybrid": 3.73}, {"member": "1 Ta for Ti", "note": "As the cell repeats, its added Al and Ta atoms form endless rows of sites under 4.7 Å apart. Its own record lists a doubt.", "r²SCAN+rVV10": 2.49, "PBEsol": 2.19, "LDA": 2.08, "HSE06": 3.68, "dielectric-dependent hybrid": 3.57}, {"member": "1 interstitial H", "note": "Since the film keeps the shear of its dopants' order, lengths in its plane differ by up to 1.4% in r²SCAN+rVV10 from those of an unsheared film on that electrode, whose permittivity could differ by tens of percent. Its own record lists a doubt.", "r²SCAN+rVV10": 2.66, "PBEsol": 2.38, "LDA": 2.27, "HSE06": 3.87, "dielectric-dependent hybrid": 3.77}], "agreement": {"margin": 0.02, "all methods": {"on_each_member's_sign": {"agree": 3, "disagree": 0}, "on_each_pair's_order": {"agree": 2, "disagree": 0, "too_close_to_tell": 1}}, "PBEsol against r²SCAN+rVV10": {"on_each_member's_sign": {"agree": 3, "disagree": 0}, "on_each_pair's_order": {"agree": 3, "disagree": 0}, "mean_difference": -0.293, "mean_absolute_difference_as_percent_of_the_mean_size": 11.3, "mean_absolute_difference_in_changes_between_members_as_percent_of_their_mean_size": 11.8}, "LDA against r²SCAN+rVV10": {"on_each_member's_sign": {"agree": 3, "disagree": 0}, "on_each_pair's_order": {"agree": 2, "disagree": 0, "too_close_to_tell": 1}, "mean_difference": -0.39, "mean_absolute_difference_as_percent_of_the_mean_size": 15.1, "mean_absolute_difference_in_changes_between_members_as_percent_of_their_mean_size": 23.5}, "HSE06 against r²SCAN+rVV10": {"on_each_member's_sign": {"agree": 3, "disagree": 0}, "on_each_pair's_order": {"agree": 3, "disagree": 0}, "mean_difference": 1.2, "mean_absolute_difference_as_percent_of_the_mean_size": 46.5, "mean_absolute_difference_in_changes_between_members_as_percent_of_their_mean_size": 11.8}, "dielectric-dependent hybrid against r²SCAN+rVV10": {"on_each_member's_sign": {"agree": 3, "disagree": 0}, "on_each_pair's_order": {"agree": 3, "disagree": 0}, "mean_difference": 1.1, "mean_absolute_difference_as_percent_of_the_mean_size": 42.5, "mean_absolute_difference_in_changes_between_members_as_percent_of_their_mean_size": 17.6}}}]}